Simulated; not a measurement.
{"formula": "Tl2CdNpS4", "space_group": "P2/m", "property": "band gap", "method": {"name": "HSE06, without phonons or spin–orbit coupling", "program": "dft", "known_error": "We have no test on such magnets, and in our tests on four magnetic dioxides of actinides HSE06 missed the measured gap by 0.3 eV on average."}, "notes": ["Whether the gap is direct is judged in the zone of the magnetic cell, which is twice as large as the crystal's primitive cell and folds its bands.", "Spin–orbit coupling, which is left out, splits a partly filled f shell, and may change this gap markedly.", "The remaining notes are on the crystal's structure and ground state.", "A partly filled 5f shell has several states in r²SCAN, and a calculation can end in one that is up to 0.1 eV per atom above the lowest, with another gap and another ranking of the magnetic orders.", "The ground state's moments on neptunium are the spins alone, without the orbital moments that spin–orbit coupling brings. The real moments on neptunium, and their order, may be quite different, or they may vanish.", "r²SCAN puts the filled 5f levels of neptunium too high and the empty ones too low, so the real gap may be much wider than r²SCAN's.", "r²SCAN+rVV10 can choose the wrong magnetic order, or give one to a crystal that really has none."], "caution": "Some of these results are doubtful; see the notes after them.", "values": {"band_gap_eV": 1.72, "gap_type": "indirect", "least_direct_gap_eV": 1.8, "band_gap_with_spin_orbit_eV": null}, "structure": {"cell": {"a": 6.705, "b": 4.008, "c": 7.854, "beta": 107.77}, "sites": [["Tl", "1a", 0, 0, 0], ["Tl", "1e", 0.5, 0.5, 0], ["Cd", "1f", 0, 0.5, 0.5], ["Np", "1g", 0.5, 0, 0.5], ["S", "2m", 0.2376, 0, 0.6971], ["S", "2n", 0.2739, 0.5, 0.2951]], "relaxed_in": "r²SCAN+rVV10", "starting_structure": "a calculated one from the Alexandria database"}, "ground_state": {"method": "r²SCAN+rVV10", "program": "dft", "energy_above_hull_meV_per_atom": 24, "band_gap_eV": 0.93, "band_gap_with_spin_orbit_eV": 0.83, "magnetic_order": "antiferromagnetic"}, "notes_on_the_results": {"notes": ["HSE06's state is the lower of two that were found with the d or f orbitals filled differently, by 9 meV per atom.", "HSE06 with spin–orbit coupling isn't set up here for magnets. The change that the coupling makes in r²SCAN+rVV10 would leave a gap of 1.62 eV, but what it does to this partly filled shell there needn't hold in HSE06."]}, "run_times": {"this_property": ["HSE06 single point with band energies, 2 runs (16 atoms, 18 k-points, bands at 11 k-points, spin-polarised): 17 to 22 min each on 16 vCPUs (Intel Xeon).", "PBEsol+U single point, 2 runs (16 atoms, 8 k-points, spin-polarised): 29 s to 2.1 min each on 4 vCPUs (Intel Xeon).", "PBEsol+U search for the lowest filling of the orbitals (16 atoms, 8 k-points, spin-polarised, light settings): 2.7 min on 4 vCPUs (Intel Xeon).", "Together these used 11 vCPU-hours."]}}